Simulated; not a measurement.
{"what": "the In 3d XPS line, atom by atom", "series": ["the In 3d line in this stack, by the atom's bonds and depth, with typical atoms of the commonest and the most unlike bondings"], "stack": "Al₂O₃ on As-terminated In₀.₅Ga₀.₅As(001)", "model": "The clean cell has 247 atoms and is 11.8 × 11.7 Å in the plane. It repeats 20 Å of In₀.₅Ga₀.₅As and 12 Å of amorphous Al₂O₃, with no vacuum. The cell is a periodic stack of 20 Å of In₀.₅Ga₀.₅As(001), at its own r²SCAN lattice in the plane, and 12 Å of amorphous Al₂O₃, of about 3.2 g/cm³. The alloy is ordered, with In and Ga in alternate planes that are normal to the interface. The channel's two faces have 13 As–Al and 4 As–H bonds, and 4 As–As between their own atoms. The film has just enough oxygen to close every shell. The learned potentials NEP89 and PET-MAD melted the film and cooled it over about 110 ps, with restraints that kept the faces' chosen bonds, the layers and a small dipole, and kept it from crystallising. It was chosen from several such quenches for a clean gap and a weak field in the channel, in r²SCAN. r²SCAN made and undid 12 defects in it, to let it settle, and relaxed its atoms and its period. A real interface has many local structures, and this is only one model. Its faces' As was allowed to bond to the film's metal but not to O, which sets a large dipole. Seven As atoms there are threefold. In HSE06 the film's bands, and probably its defects' levels with them, lie 1.7 eV lower against the channel than on a cation-terminated (001) face, and the barrier for electrons is 1.1 eV in place of 2.8. Measured barriers are nearer the latter.", "method": "XPS binding energies by ΔSCF in VASP 6.6.1, with plane waves to 420 eV and PAW potentials, in the screened hybrid HSE06, the meta-GGA r²SCAN and the GGA PBEsol, each self-consistent. A binding energy is the total energy with one core electron taken from one atom, less the ground state's, with the atoms held. The valence electrons relax about the hole. The hole is spherical and has no spin, and the other core electrons are frozen, so there are no multiplets, spin–orbit splittings, satellites or widths. The structures were relaxed beforehand in our DFT code's HSE06. The runs have the one k-point (¼, ¼, ¼). The electron leaves the cell, and the hole's periodic images are removed by this study's own solution of Komsa and Pasquarello's model, with the layers' calculated optical permittivities. That leaves a lone hole at its nearest interface, with the thick layer on each side going on for ever, and with any layer of under 8.5 Å between them as it is. No layer has free carriers. The PAW files are Al_GW, As_GW, Ga_d, H, In_d and O. VASP's warning from BRMIX comes once, as a charged cell's run starts from neutral atoms' densities, and is harmless there. Where mixing didn't settle, a run went on by direct minimisation, and any error from FEXCP is that first try's.", "known_errors": "Against measurements, this study's HSE06 values (r²SCAN's at metals) were off on average by 0.32 eV (28.4%) in 55 shifts of atoms at interfaces or defects (with the right sign in 50 of the 51 of 0.3 eV or more), 0.33 eV (12.1%) in 16 shifts between layers (with the right sign in 16 of the 16 of 0.3 eV or more) and 0.42 eV (42% of a typical shift of 1 eV) in 38 lines counted from another element's or from a metal's Fermi level. Our marks are 25% with nine right signs in ten for each of the first two groups, and 0.5 eV for the third. By those, the first misses. Without GeO₂'s values, whose miss led us to change Ge's PAW file, the first group was 0.29 eV (26.6%) off, and the first misses. 49 more measured values have no calculated one. A measured peak's assignment to a bonding is itself often inferred, and some were measured on another shell, as Ga's and Ge's 3d. Of the shifts in the first two groups, In's 2 were 0.20 eV (41%) off, too small. As a test of the frozen core, HSE06's shifts between gas molecules were set against all-electron ΔSCF in PySCF: In 3d was, in one shift, within 0.01 eV (1%). In r²SCAN, a cell of twice the area moved six shifts in three clean stacks by up to 0.04 eV (4% of a shift of 1 eV), and a 4 × 4 mesh of k-points by up to 0.01. A shift between two layers includes this model's interface dipole. Its error can only be judged from the band offsets, which have the functional's own error too. In our DFT code's HSE06 its barrier for holes from In₀.₅Ga₀.₅As into amorphous Al₂O₃, as a mean over its interfaces, is 1.17 eV (44%) over one laboratory's measurement.", "conventions": "A shift is positive where the binding energy is higher, and counts from a layer's mean line in the clean stack: In 3d from that of the In₀.₅Ga₀.₅As. A mean line is that of the layer's regular inner atoms, with their mean initial state and the mean screening of up to three of them. A shift's initial-state part is that of the core's Kohn–Sham level in the ground state, and its final-state part is the rest, which comes from how the hole is screened. Each binding energy is calculated as a difference from the same line in a gas. A shift uses no measured value. The valence edge of In₀.₅Ga₀.₅As is its bulk's, at the layer's middle in the clean stack, in each functional's own bands, and a crystal's includes spin–orbit coupling. Its distance from this cell's last filled level is our DFT code's, with r²SCAN's for PBEsol. A measurement from the Fermi level is higher by that level's height over the edge. An IAO charge is an atom's charge in our DFT code's intrinsic atomic orbitals, in HSE06, without the hole. Atoms keep their numbers in the clean stack. A depth counts from the plane that divides two layers, which an interface's own atoms can lie on either side of. Interface 1 is the upper As-terminated (001) face of In₀.₅Ga₀.₅As under Al₂O₃. Interface 2 is the lower As-terminated (001) face of In₀.₅Ga₀.₅As under Al₂O₃.", "mean_lines": [{"line": "In 3d", "layer": "In₀.₅Ga₀.₅As", "inner_atoms": 16, "of_which_a_hole_counts_in_the_mean": 1, "shift_eV": "the zero", "In 3d binding energy from the valence edge of In₀.₅Ga₀.₅As, less that of gaseous InCl₃ from the vacuum, eV": {"HSE06": -9.48, "r²SCAN": -9.26, "PBEsol": -9.01}, "standard_deviation_of_their_initial_state_shifts_in_PBEsol_eV": 0.03, "slope_of_the_layer's_initial_state_shifts_along_z_in_PBEsol_eV_per_nm": 0.02, "part of the line that is screening by the other layers, in the continuum model, eV": 0.02}], "atoms_with_a_hole": [{"atom": "In15", "place": "2.3 Å into the In₀.₅Ga₀.₅As from interface 2", "bonds_angstrom": {"As4": 2.577, "As23": 2.638, "As20": 2.745, "As7": 2.836}, "iao_charge": 0.27, "In 3d shift, eV": {"HSE06": 0.18, "r²SCAN": 0.13, "PBEsol": 0.07}, "parts_of_PBEsol's_shift_eV": {"initial_state": 0.07, "final_state": 0.0}}, {"atom": "In47", "place": "8.4 Å into the In₀.₅Ga₀.₅As from interface 2", "bonds_angstrom": {"As39": 2.614, "As52": 2.619, "As55": 2.621, "As36": 2.624}, "iao_charge": 0.24, "In 3d shift, eV": {"HSE06": -0.01, "r²SCAN": 0.0, "PBEsol": 0.0}, "parts_of_PBEsol's_shift_eV": {"initial_state": 0.0, "final_state": 0.0}}], "agreement_of_the_functionals_on_those_shifts": {"margin": 0.1, "all methods": {"on_each_atom's_sign": {"agree": 0, "disagree": 0, "too_close_to_tell": 2}, "on_each_pair's_order": {"agree": 0, "disagree": 0, "too_close_to_tell": 1}}, "r²SCAN against HSE06": {"on_each_atom's_sign": {"agree": 1, "disagree": 0, "too_close_to_tell": 1}, "on_each_pair's_order": {"agree": 1, "disagree": 0}, "mean_difference": -0.02, "mean_absolute_difference_as_percent_of_the_mean_size": null, "mean_absolute_difference_in_changes_between_atoms_as_percent_of_their_mean_size": 31.6}, "PBEsol against HSE06": {"on_each_atom's_sign": {"agree": 0, "disagree": 0, "too_close_to_tell": 2}, "on_each_pair's_order": {"agree": 0, "disagree": 0, "too_close_to_tell": 1}, "mean_difference": -0.05, "mean_absolute_difference_as_percent_of_the_mean_size": null, "mean_absolute_difference_in_changes_between_atoms_as_percent_of_their_mean_size": 63.2}}, "PBEsol's initial-state shifts of all the In atoms, with no hole": [{"layer": "In₀.₅Ga₀.₅As", "bonded_to": "four As", "atoms": 24, "mean_eV": 0.02, "range_eV": [-0.21, 0.46]}], "median minutes for one hole on 32 CPUs, with each functional starting from the last one's orbitals": {"PBEsol": 8.2, "r²SCAN": 9.8, "HSE06": 43.2}, "run_times": ["single points of the ground state in VASP, in PBEsol, then r²SCAN, then HSE06 (247 atoms): 4,898 s on 32 vCPUs (AMD EPYC).", "single points with a core hole in VASP, in PBEsol, then r²SCAN, then HSE06, 2 runs (247 atoms): 2,380 to 4,973 s each on 32 vCPUs (AMD EPYC)."]}